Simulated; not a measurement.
{"formula": "LaAg2Ga2", "space_group": "I4/mmm", "property": "relaxed structure and formation energy", "method": {"name": "r²SCAN", "program": "dft", "known_error": "On alloys and other crystals with few anions or none in our tests, it missed measured formation enthalpies by 0.05 eV per atom and volumes by 1.5% on average. Its competing phases and elements may have used any of our builds. Put on one zero, their energies agreed within 0.13 meV per atom in nine of ten, but about one magnetic run in fifty ended in another state."}, "notes": ["A learned potential took the relaxation's first steps, and DFT finished it. No distortion of lower symmetry was looked for, except any that an order of spins or orbitals brings, so the crystal may be unstable against one.", "The hull is built from a list of measured and predicted phases of these elements, in the same method. Most of those were relaxed by a learned potential and then loosely by DFT, which in a few left the potential's cell as it was.", "In our tests the cohesive energies of 22 transition metals missed by 0.4 eV per atom on average, and a compound carries its elements' errors in proportion.", "The states at the Fermi level are averaged over about 0.1 eV.", "The formation energy is relative to double hcp La, fcc Ag and α-Ga.", "Our list of phases has no other structure of this formula, so none was compared."], "structure": {"cell": {"a": 4.492, "c": 10.436}, "sites": [["La", "2a", 0, 0, 0], ["Ag", "4d", 0, 0.5, 0.25], ["Ga", "4e", 0, 0, 0.3829]], "relaxed_in": "r²SCAN", "before_relaxation": {"source": "a calculated one from the Alexandria database", "space_group": "I4/mmm", "cell": {"a": 4.525, "c": 10.637}, "sites": [["La", "2a", 0, 0, 0], ["Ag", "4d", 0, 0.5, 0.25], ["Ga", "4e", 0, 0, 0.3837]]}}, "values": {"formation_energy_eV_per_atom": -0.458, "energy_above_hull_meV_per_atom": 33, "cohesive_energy_eV_per_atom": 3.53, "band_gap_eV": 0.0, "states_at_fermi_level_per_eV_per_atom": 0.47, "unenhanced_sommerfeld_coefficient_mJ_per_K2_per_mol_of_atoms": 1.11, "density_g_per_cm3": 7.79, "volume_Å3_per_atom": 21.06, "magnetic_order": "none", "dimensions_of_bonding": 3, "is_polar": false, "nearest_neighbours_Å": {"Ga–Ga": 2.44, "Ag–Ga": 2.64, "La–Ga": 3.4}, "neighbours": {"La": "8 Ga at 3.40 Å and 8 Ag at 3.44 Å", "Ag": "4 Ga at 2.64 Å, 4 Ag at 3.18 Å and 4 La at 3.44 Å [distorted cuboctahedron]", "Ga": "1 Ga at 2.44 Å, 4 Ag at 2.64 Å and 4 La at 3.40 Å"}, "lowest_mixture_of_other_formulas": [{"formula": "LaGa2", "space_group": "P6/mmm", "share_of_atoms": 0.6, "formation_energy_eV_per_atom": -0.819, "structure_is_from": "the Materials Project"}, {"formula": "Ag", "share_of_atoms": 0.4}], "energy_above_that_mixture_meV_per_atom": 33}, "notes_on_the_results": {"notes": ["No lower state came from starting with parallel or opposed spins."]}, "run_times": {"relaxation_and_ground_state": ["The learned potential PET-MAD, first guess at the structure, which DFT may not use (5 atoms): 13 s on 4 vCPUs (AMD EPYC).", "r²SCAN single point, 8 runs: from 7 s (5 atoms, 288 k-points, light settings) to 21 s (10 atoms, 144 k-points, spin-polarised, light settings) on 4 vCPUs (AMD EPYC), summing to 90 s.", "r²SCAN single point (10 atoms, 144 k-points, spin-polarised, light settings): 8 s on 16 vCPUs (AMD EPYC).", "r²SCAN relaxation, 2 runs (5 atoms, 5 steps): 10 s (400 k-points) and 19 s (864 k-points) on 4 vCPUs (AMD EPYC).", "r²SCAN single point with band energies (5 atoms, 400 k-points, bands at 199 k-points): 17 s on 4 vCPUs (AMD EPYC).", "Together these used 12 vCPU-minutes."]}}